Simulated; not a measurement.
{"step": "HCOO* → CO2* + H*", "face": "Ir(100)", "about": "Part of a network of reactions for the thermal atomic layer deposition of Ir on itself. The slab was cut from the crystal at rev-vdW-DF2's lattice (a = 3.859 Å), and is 7.7 Å thick, with its lowest 60% of atoms held. In rev-vdW-DF2 its surface energy is 22% above that of the lowest face that was tried, (111). In rev-vdW-DF2's tests of this slab with Cl, CO and an adatom, a finer k-mesh than the energies' moved an energy of adsorption by up to 0.009 eV (0.5%), a wider cell (where the site was the same) by 0.02 eV (0.9%), and more held layers by 0.06 eV (3.3%), where the percentages are of those energies' mean size. This face is as it was cut. A real clean Ir(100) takes on a denser, nearly hexagonal top layer, which many adsorbates undo, and which wasn't calculated.", "method": "Plane-wave PAW DFT in our DFT code. rev-vdW-DF2 made the structures and vibrations, from starts that learned potentials proposed, and r²SCAN+rVV10, optB88-vdW and RPBE are single points on those structures. optB88-vdW is close kin to rev-vdW-DF2, so their agreement shows little, and RPBE has no dispersion, so it binds large fragments too weakly. A star marks what is adsorbed. Each fragment is alone in its cell on a clean face, where a film that grows is crowded and rough. Energies are electronic, with no zero-point energy unless they say so. The slab is Ir80, with its lowest 48 atoms held, in a cell of 1.19 nm² by 25 Å, with a dipole correction. Its k-mesh is 2×2 shifted for structures and 3×3 shifted for energies, which are extrapolated from a Gaussian smearing of 0.2 eV. Each energy had a search for lower electronic states. rev-vdW-DF2's also tested for a magnet, and the other methods have spin only where it found one. Wavenumbers are with the slab held still, so by the reduced mass the stretch of a bond to one of its atoms is too low, by up to about half where that atom is much the lighter. Reactants and products are each at their lowest found, and apart, from runs that aren't among those timed here. Atoms count as bonded within 1.22 times the sum of their covalent radii plus 0.1 Å, and hollows of different stacking aren't told apart.", "search": "The learned potential PET-MAD began 18 scans and 40 guesses with the bonds half made, and refined the lowest, which it also tried at 24 other places. Another learned potential climbed from 32 copies of the lowest tops. DFT tried 1 of the lowest paths, and a lower one may exist. Moves between sites and conformers are taken to be faster than the step. One calculator jumped between all these structures, which is the likely cause of any warning on its trajectory's energy.", "known_errors": ["Against 15 barriers of small molecules on Ru, Rh, Ir and NiAl, derived from measurements (three are those of functionals that match molecular beams, one of them RPBE), the mean absolute error was 0.41 eV (46% of the mean size) in rev-vdW-DF2, 0.50 (55%) in r²SCAN+rVV10, 0.35 (39%) in optB88-vdW and 0.16 (18%) in RPBE. On average rev-vdW-DF2 put the 7 from the gas 0.56 eV (77%) too low, the 5 splittings on the surface 0.29 eV (31%) too low and the 3 recombinations 0.28 eV (22%) too high. In rev-vdW-DF2, 29 differences between them of over 0.2 eV (0.87 on average) were 58% off, and 86% had the right sign. So rev-vdW-DF2 missed our pass mark (0.2 eV and 25%, with differences under 50% off and 85% right in sign). RPBE met it. Trends between faces are barely tested. No measured case had a halogen, a precursor or a large ligand, or was on Mo or a silicide.", "A random 162 steps were searched again on PET-MAD alone, about three times as hard and from another seed. In rev-vdW-DF2 its top was over 0.1 eV lower (about 14% of a typical barrier) in 24, and that much higher in 11. Only 10 of the lower ones were converged saddles that lead to the products, and those were at most 0.5 eV lower.", "As a test of the program alone, VASP made r²SCAN+rVV10 single points on the same structures for 1099 steps of smaller fragments without spin. Its barriers differed from our DFT code's by a mean 0.004 eV (0.6% of their mean size), and by at most 0.03."], "outcome": "The top is a saddle that was converged on DFT's forces, with a negative curvature along its mode. DFT relaxations from its two sides gave the structures before and after it. Those could stop at 0.05 eV/Å, so either may be a shelf and no true minimum.", "top_above_the_reactants_eV": {"rev-vdW-DF2": 0.82, "r²SCAN+rVV10": 0.73, "optB88-vdW": 0.94, "RPBE": 1.07, "range": "0.34 eV, 38% of their mean size (0.21 eV without RPBE)"}, "reaction_energy_eV": {"rev-vdW-DF2": 0.07, "r²SCAN+rVV10": -0.09, "optB88-vdW": 0.2, "RPBE": 0.33, "range": "0.42 eV, 243% of their mean size (0.29 eV without RPBE)", "signs": "differ"}, "rates": {"about": "By transition-state theory, at kT/h over the highest in free energy of the top and the two sides, with no tunnelling, diffusion or count of equivalent paths. Where two fragments meet, a constant is per site, and is to be multiplied by both coverages. The adsorbate's atoms vibrate harmonically on a rigid slab, with imaginary modes and those under 50 cm⁻¹ raised to that, which understates the entropy of what is loosely bound.", "°C": [200, 300, 400], "forward": {"rev-vdW-DF2_zero_point_change_to_the_top_eV": -0.14, "rev-vdW-DF2_prefactor_over_the_top_at_300_°C_per_s": "1.3e+12", "log10_rate_constant_per_s": {"rev-vdW-DF2": [4.8, 6.1, 7.1], "r²SCAN+rVV10": [5.8, 7.0, 7.8], "optB88-vdW": [3.6, 5.1, 6.2], "RPBE": [2.3, 4.0, 5.2], "range": [3.5, 3.0, 2.6], "range_without_RPBE": [2.2, 1.9, 1.6]}}, "backward": {"rev-vdW-DF2_zero_point_change_to_the_top_eV": 0.03, "rev-vdW-DF2_prefactor_over_the_top_at_300_°C_per_s": "5.0e+12", "log10_rate_constant_per_s": {"rev-vdW-DF2": [4.4, 5.9, 6.9], "r²SCAN+rVV10": [3.7, 5.2, 6.4], "optB88-vdW": [4.4, 5.9, 6.9], "RPBE": [4.5, 6.0, 7.0], "range": [0.8, 0.8, 0.6], "range_without_RPBE": [0.7, 0.7, 0.5]}}}, "in_rev-vdW-DF2": {"apart": {"HCOO*": "O to 1 Ir (×2)", "H*": "H to 2 Ir", "CO2*": "O to 1 Ir; C to 2 Ir; O to 2 Ir"}, "along_the_path": {"before": {"eV_against_the_top_on_the_structures_mesh": -0.85, "parting_C2–H3_Å": 1.1, "bonded": "O to 1 Ir (×2)"}, "top": {"eV_against_the_top_on_the_structures_mesh": 0.0, "parting_C2–H3_Å": 1.28, "bonded": "O to 1 Ir; C to 2 Ir; H to 1 Ir; O to 2 Ir"}, "after": {"eV_against_the_top_on_the_structures_mesh": -0.74, "parting_C2–H3_Å": 2.83, "bonded": "O to 1 Ir; C to 2 Ir; H to 2 Ir; O to 2 Ir"}}, "at_the_top": {"bonds_to_the_slab_Å": {"O1–Ir(s)": [2.11], "C2–Ir(s)": [2.21, 2.26], "H3–Ir(s)": [1.79], "O4–Ir(s)": [2.15, 2.23]}, "own_bonds_Å": {"O1–C2": 1.29, "C2–H3": 1.28, "C2–O4": 1.36}, "bader_charge_e": -0.75, "bader_charges_e": {"O1": -0.99, "C2": 1.14, "H3": 0.05, "O4": -0.96}, "work_function_eV": {"clean": 5.81, "with_it": 5.81}, "d_band_centre_of_the_bonded_atoms_when_clean_eV": -2.02, "largest_move_of_a_slab_atom_Å": 0.16, "wavenumbers_cm-1": "142i 203 238 292 344 367 623 875 886 1030 1293 1687", "structure_Å": "O1 0.00 0.00 2.14; C2 0.98 0.61 1.58; H3 2.13 0.10 1.85; O4 1.02 1.97 1.58; Ir(s) -0.51 -0.23 0.10; Ir(s) 2.42 -0.22 0.11; Ir(s) -0.46 2.60 0.05; Ir(s) 2.39 2.60 0.04"}}, "run_times": ["a search for a fragment's poses with the learned potential PET-MAD (84 atoms): 637 s on 16 vCPUs (AMD EPYC).", "a search for a step's saddles with the learned potential PET-MAD (84 atoms): 2,322 s on 16 vCPUs (Intel Xeon).", "rev-vdW-DF2 search for a saddle and its ends in our DFT code, with the learned potential PET-MAD choosing the steps (84 atoms): 886 s on 16 vCPUs (AMD EPYC).", "rev-vdW-DF2 relaxation of a slab in our DFT code (80 atoms): 58 s on 16 vCPUs (Intel Xeon).", "rev-vdW-DF2 single point on a slab in our DFT code, with a search for lower electronic states, 3 runs (80 to 84 atoms): 29 to 2,381 s each on 16 vCPUs (AMD EPYC, Intel Xeon).", "r²SCAN+rVV10 single point on a slab in our DFT code, with a search for lower electronic states, 2 runs (80 to 84 atoms): 193 to 307 s each on 16 vCPUs (AMD EPYC, Intel Xeon).", "optB88-vdW single point on a slab in our DFT code, with a search for lower electronic states, 2 runs (80 to 84 atoms): 49 to 65 s each on 16 vCPUs (AMD EPYC).", "RPBE single point on a slab in our DFT code, with a search for lower electronic states, 2 runs (80 to 84 atoms): 56 to 116 s each on 16 vCPUs (AMD EPYC, Intel Xeon).", "searches for saddles and their ends with a learned potential, and not DFT (84 atoms): 32 s on one shared H100.", "rev-vdW-DF2 force constants of an adsorbate by finite differences in our DFT code (84 atoms): 520 s on 16 vCPUs (AMD EPYC)."]}